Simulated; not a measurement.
{"formula": "CoNi14As", "space_group": "Amm2", "property": "band gap", "method": {"name": "HSE06, without phonons or spin–orbit coupling", "program": "dft", "known_error": "In our tests HSE06 closed several narrow gaps, of up to 0.3 eV, and an optical one of 0.75 eV. A zero can also be false where the real crystal has a lower symmetry."}, "notes": ["The run keeps the crystal's symmetry, so it could miss a gap that needs orbitals or charges to order.", "The remaining notes are on the crystal's structure and ground state.", "r²SCAN puts the magnetic metals Cr, Fe and Co too low in energy beside many of their compounds, so one that has been made can seem unstable, most of all where that element is among its competing phases.", "r²SCAN can give a metal moments that are too large, or that the real one lacks, and can choose the wrong order."], "values": {"band_gap_eV": 0.0}, "structure": {"cell": {"a": 8.099, "b": 4.941, "c": 8.578}, "sites": [["Co", "2a", 0, 0, 0], ["Ni", "2b", 0.5, 0, 0.1689], ["Ni", "2b", 0.5, 0, 0.6694], ["Ni", "4c", 0.2524, 0, 0.336], ["Ni", "4c", 0.2521, 0, 0.837], ["Ni", "4d", 0, 0.2489, 0.7521], ["Ni", "4e", 0.5, 0.2494, 0.4192], ["Ni", "8f", 0.2513, 0.2484, 0.0863], ["As", "2a", 0, 0, 0.5016]], "relaxed_in": "r²SCAN", "starting_structure": "a calculated one from the Alexandria database"}, "ground_state": {"method": "r²SCAN", "program": "dft", "energy_above_hull_meV_per_atom": 53, "band_gap_eV": 0.0, "magnetic_order": "ferromagnetic"}, "notes_on_the_results": {"notes": ["Neither spin has a gap at the Fermi level in HSE06."]}, "run_times": {"this_property": ["HSE06 single point with band energies (16 atoms, 108 k-points, bands at 12 k-points, spin-polarised): 7.6 min on 16 vCPUs (Intel Xeon).", "HSE06 single point (16 atoms, 108 k-points, spin-polarised): 5.2 min on 16 vCPUs (Intel Xeon).", "Together these used 3.4 vCPU-hours."]}}